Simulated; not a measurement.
{"formula": "MoNiP2", "space_group": "Pnma", "property": "plasma frequency and Fermi velocity", "method": {"name": "r²SCAN", "program": "The DFT code and BoltzTraP2 26.3.1", "known_error": "In our tests on 28 metals, its plasma frequencies missed the measured ones by 13% in the median and were mostly too high, most of all in the magnets Fe and FeSn, at 1.7 and 2.6 times the measured."}, "notes": ["BoltzTraP2 interpolated the bands from 1179 irreducible k-points. The sums over the Fermi surface are at 300 K, without spin–orbit coupling. The plasma frequency is Drude's, unscreened. All electrons are taken to have one mean free path λ, which isn't calculated. Correlations that make electrons heavier are left out."], "caution": "The crystal's structure or ground state is in some doubt; see the notes after the results.", "values": {"plasma_frequency_eV": 2.93, "rms_fermi_velocity_1e5_m_per_s": 3.43, "resistivity_times_mean_free_path_1e-16_ohm_m2": 20.9, "lowest_plasma_frequency_eV": 2.09, "highest_plasma_frequency_eV": 3.51, "resistivity_times_mean_free_path_along_best_axis_1e-16_ohm_m2": 14.4, "resistivity_times_mean_free_path_along_worst_axis_1e-16_ohm_m2": 40.1}, "structure": {"cell": {"a": 5.468, "b": 3.216, "c": 11.863}, "sites": [["Mo", "4c", 0.0136, 0.25, 0.167], ["Ni", "4c", 0.0218, 0.25, 0.4135], ["P", "4c", 0.1431, 0.25, 0.6934], ["P", "4c", 0.1951, 0.25, 0.9659]], "relaxed_in": "r²SCAN", "starting_structure": "a calculated one from the Alexandria database"}, "ground_state": {"method": "r²SCAN", "program": "dft", "energy_above_hull_meV_per_atom": 91, "magnetic_order": "none"}, "notes_on_the_results": {"notes": ["The plasma frequency is 3.51 eV along a, 3.01 along b and 2.09 along c, with a root mean square of 2.93. On their own k-mesh, these sums have 0.36 states per eV and atom at the Fermi level.", "The resistivity times λ is 14.4 × 10⁻¹⁶ Ω m² along a, 20.4 along b and 40.1 along c, with a harmonic mean of 20.9.", "The remaining notes are on the crystal's structure and ground state.", "The crystal lies 91 meV per atom above another structure of this formula, one from the Materials Project in space group P6_3/mmc."]}, "run_times": {"this_property": ["r²SCAN single point with band energies, 8 runs (16 atoms, 216 k-points): from 13 s (bands at 78 k-points) to 65 s (bands at 462 k-points) on 16 vCPUs (Intel Xeon), summing to 4.6 min.", "BoltzTraP2, band interpolation and Boltzmann transport, 4 runs (16 atoms, 7 bands): from 3 s (184 irreducible k-points) to 11 s (1,179 irreducible k-points) on 4 vCPUs (Intel Xeon), summing to 22 s.", "Together these used 76 vCPU-minutes."]}}